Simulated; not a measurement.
{"formula": "LuPd5As", "space_group": "P4/mmm", "property": "plasma frequency and Fermi velocity", "method": {"name": "r²SCAN", "program": "The DFT code and BoltzTraP2 26.3.1", "known_error": "In our tests on 28 metals, its plasma frequencies missed the measured ones by 13% in the median and were mostly too high, most of all in the magnets Fe and FeSn, at 1.7 and 2.6 times the measured."}, "notes": ["BoltzTraP2 interpolated the bands from 405 irreducible k-points. The sums over the Fermi surface are at 300 K, without spin–orbit coupling. The plasma frequency is Drude's, unscreened. All electrons are taken to have one mean free path λ, which isn't calculated. Correlations that make electrons heavier are left out."], "structure": {"cell": {"a": 4.048, "c": 7.067}, "sites": [["Lu", "1a", 0, 0, 0], ["Pd", "1c", 0.5, 0.5, 0], ["Pd", "4i", 0, 0.5, 0.2893], ["As", "1d", 0.5, 0.5, 0.5]], "relaxed_in": "r²SCAN", "starting_structure": "a calculated one from the Alexandria database"}, "values": {"plasma_frequency_eV": 3.09, "rms_fermi_velocity_1e5_m_per_s": 5.07, "resistivity_times_mean_free_path_1e-16_ohm_m2": 29.7, "lowest_plasma_frequency_eV": 2.95, "highest_plasma_frequency_eV": 3.35, "resistivity_times_mean_free_path_along_best_axis_1e-16_ohm_m2": 29.2, "resistivity_times_mean_free_path_along_worst_axis_1e-16_ohm_m2": 30.8}, "ground_state": {"method": "r²SCAN", "program": "dft", "energy_above_hull_meV_per_atom": 0, "magnetic_order": "none"}, "notes_on_the_results": {"notes": ["The plasma frequency is 2.95 eV in the ab plane and 3.35 along c, with a root mean square of 3.09. On their own k-mesh, these sums have 0.24 states per eV and atom at the Fermi level.", "The resistivity times λ is 29.2 × 10⁻¹⁶ Ω m² in the ab plane and 30.8 along c, with a harmonic mean of 29.7."]}, "run_times": {"this_property": ["r²SCAN single point with band energies, 2 runs (7 atoms, 384 k-points): 17 s (bands at 75 k-points) and 18 s (bands at 175 k-points) on 4 vCPUs (Intel Xeon).", "r²SCAN single point with band energies, 3 runs (7 atoms, 384 k-points): from 9 s (bands at 405 k-points) to 20 s (bands at 320 k-points) on 16 vCPUs (Intel Xeon), summing to 46 s.", "BoltzTraP2, band interpolation and Boltzmann transport, 3 runs (7 atoms, 3 bands): from 5 s (75 irreducible k-points) to 8 s (405 irreducible k-points) on 4 vCPUs (AMD EPYC), summing to 19 s.", "Together these used 16 vCPU-minutes."]}}